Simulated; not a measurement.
{"formula": "Co3IrSi2", "space_group": "Pmc2_1", "property": "relaxed structure and formation energy", "method": {"name": "r²SCAN", "program": "dft", "known_error": "On magnetic metals in our tests, it missed measured formation enthalpies by 0.08 eV per atom and volumes by 2% on average. Its competing phases and elements may have used any of our builds. Put on one zero, their energies agreed within 0.13 meV per atom in nine of ten, but about one magnetic run in fifty ended in another state."}, "notes": ["A learned potential took the relaxation's first steps, and DFT finished it. No distortion of lower symmetry was looked for, except any that an order of spins or orbitals brings, so the crystal may be unstable against one.", "The values with spin–orbit coupling rest on a further run, with no atom moved and the spins started along c. All the others leave it out.", "The hull is built from a list of measured and predicted phases of these elements, in the same method. Most of those were relaxed by a learned potential and then loosely by DFT, which in a few left the potential's cell as it was.", "In our tests the cohesive energies of 22 transition metals missed by 0.4 eV per atom on average, and a compound carries its elements' errors in proportion.", "The states at the Fermi level are averaged over about 0.1 eV.", "A label such as Co1 counts that element's sites, in the structure's order.", "The formation energy is relative to ferromagnetic fcc Co (lower in r²SCAN than its usual form), fcc Ir and diamond Si.", "Our list of phases has no other structure of this formula, so none was compared.", "r²SCAN puts the magnetic metals Cr, Fe and Co too low in energy beside many of their compounds, so one that has been made can seem unstable, most of all where that element is among its competing phases. In our tests, the formation energies of CoSb, Co₂P, Zr₂Co, HfCo₂, FeGe, FeSi and Cr₃Si lay about 0.1 to 0.2 eV per atom above measured ones, but those of Pt's alloys with Cr or Fe (CrPt₃, FePt, FePt₃ and Fe₃Pt) lay about as far below.", "r²SCAN can give a metal moments that are too large, or that the real one lacks, and can choose the wrong order."], "structure": {"cell": {"a": 3.727, "b": 7.026, "c": 5.242}, "sites": [["Co", "2a", 0, 0.0357, 0], ["Co", "2a", 0, 0.309, 0.3847], ["Co", "2b", 0.5, 0.1845, 0.7003], ["Ir", "2b", 0.5, 0.4483, 0.0738], ["Si", "2a", 0, 0.3487, 0.8158], ["Si", "2b", 0.5, 0.1291, 0.2739]], "relaxed_in": "r²SCAN", "before_relaxation": {"source": "a calculated one from the Alexandria database", "space_group": "Pmc2_1", "cell": {"a": 3.764, "b": 7.097, "c": 5.218}, "sites": [["Co", "2a", 0, 0.0363, 0], ["Co", "2a", 0, 0.3101, 0.3691], ["Co", "2b", 0.5, 0.1794, 0.6944], ["Ir", "2b", 0.5, 0.452, 0.061], ["Si", "2a", 0, 0.3453, 0.807], ["Si", "2b", 0.5, 0.1342, 0.2602]]}}, "values": {"formation_energy_eV_per_atom": -0.365, "energy_above_hull_meV_per_atom": 39, "cohesive_energy_eV_per_atom": 5.47, "band_gap_eV": 0.0, "states_at_fermi_level_per_eV_per_atom": 0.5, "unenhanced_sommerfeld_coefficient_mJ_per_K2_per_mol_of_atoms": 1.17, "density_g_per_cm3": 10.29, "volume_Å3_per_atom": 11.44, "magnetic_order": "antiferromagnetic", "kind_of_order_is_decided_in_this_method": true, "net_moment_μB_per_formula_unit": 0.0, "formation_energy_with_spin_orbit_eV_per_atom": -0.359, "band_gap_with_spin_orbit_eV": 0.0, "states_at_fermi_level_with_spin_orbit_per_eV_per_atom": 0.49, "dimensions_of_bonding": 3, "is_polar": true, "nearest_neighbours_Å": {"Co–Si": 2.24, "Ir–Si": 2.41}, "neighbours": {"Co1": "5 Si (1 at 2.40, 2 at 2.44 and 2 at 2.49 Å) and 8 Co at 2.50 to 2.78 Å", "Co2": "4 Si (1 at 2.28, 2 at 2.33 and 1 at 2.43 Å), 4 Co (1 at 2.50, 2 at 2.64 and 1 at 2.78 Å) and 4 Ir (2 at 2.66 and 2 at 2.71 Å)", "Co3": "4 Si (1 at 2.24 and 3 at 2.27 Å), 6 Co (4 at 2.64 and 2 at 2.65 Å) and 2 Ir at 2.66 and 2.70 Å", "Ir": "5 Si (2 at 2.41, 1 at 2.48 and 2 at 2.67 Å), 6 Co (3 at 2.66, 1 at 2.70 and 2 at 2.71 Å) and 2 Ir at 2.72 Å", "Si1": "5 Co at 2.27 to 2.43 Å and 4 Ir (2 at 2.41 and 2 at 2.67 Å)", "Si2": "8 Co at 2.24 to 2.49 Å and 1 Ir at 2.48 Å"}, "shortest_distances_of_other_pairs_Å": {"Si–Si": 3.19}, "lowest_mixture_of_other_formulas": [{"formula": "Co3Si", "space_group": "Fm-3m", "share_of_atoms": 0.667, "formation_energy_eV_per_atom": -0.24, "structure_is_by_analogy": true}, {"formula": "IrSi", "space_group": "Pnma", "share_of_atoms": 0.333, "formation_energy_eV_per_atom": -0.731, "structure_is_from": "the Materials Project"}], "energy_above_that_mixture_meV_per_atom": 39}, "notes_on_the_results": {"notes": ["The relaxed crystal is itself among the listed phases, one from Alexandria."]}, "run_times": {"relaxation_and_ground_state": ["The learned potential PET-OMat, first guess at the structure, which DFT may not use (12 atoms): 13 s on 4 vCPUs (AMD EPYC).", "r²SCAN single point, 6 runs (12 atoms): from 22 s (240 k-points, light settings) to 81 s (240 k-points, spin-polarised, light settings) on 4 vCPUs (Intel Xeon), summing to 5.2 min.", "r²SCAN single point, 29 runs (spin-polarised): from 14 s (12 atoms, 630 k-points) to 83 s (24 atoms, 350 k-points) on 16 vCPUs, summing to 22 min.", "r²SCAN relaxation, 2 runs (spin-polarised, 7 steps): 67 s (12 atoms, 280 k-points) and 95 s (24 atoms, 144 k-points) on 16 vCPUs (Intel Xeon).", "r²SCAN single point, 3 runs (spin-polarised, light settings): from 3.5 min (12 atoms, 240 k-points) to 8.1 min (24 atoms, 120 k-points) on 16 vCPUs (Intel Xeon), summing to 18 min.", "r²SCAN single point with band energies (24 atoms, 350 k-points, bands at 170 k-points, spin-polarised): 74 s on 16 vCPUs (AMD EPYC).", "r²SCAN single point with density of states (24 atoms, 64 k-points, 512-point k-mesh for the density of states, spin-polarised): 29 s on 16 vCPUs (AMD EPYC).", "r²SCAN+SOC single point with density of states (24 atoms, 64 k-points, 512-point k-mesh for the density of states): 3.4 min on 16 vCPUs (Intel Xeon).", "Together these used 13 vCPU-hours."]}}